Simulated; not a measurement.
{"formula": "SrPt2Zn3", "space_group": "P6/mmm", "property": "orbital make-up of the electronic states", "method": {"name": "r²SCAN, with Löwdin's projections of the states", "program": "our DFT code", "known_error": "In our tests on 61 crystals, our DFT code and VASP agreed within 0.05 eV on a centre and 1 point on a share nine times in ten, but another choice of orbitals often changes a share by 10 to 60% of itself, and typically moves a centre by 0.1 eV, or by 0.3 for an early metal's d and 0.7 for a metal's p."}, "notes": ["Our DFT code projects the states on free atoms' orbitals, made orthogonal by Löwdin's method, and our own script averages over energy, so counts and shares are approximate.", "A shell's centre is the mean energy of the middle 80% of its filled states, over all its element's atoms, and its marks are the means around their 10% and 90% points. Its count includes its share of the bonds, so a formally empty shell has one too.", "In our tests against measurement (in arXiv:1505.05245 and arXiv:2007.11150), r²SCAN put the d states of Zn and Cd 1.6 to 3.2 eV too high.", "Energies are from the Fermi level, and states are counted down to −12 eV, or −17 for Zn 3d. A shell may have gaps between its marks, so its centre is a mean and needn't be a level. Weight in a distant band can pull a mark far out, and the centre too.", "Densities of states are of both spins, and are converged to about 5%, except beside narrow peaks and in dips. Those at the Fermi level are averaged over about 0.1 eV, so beside a steep edge they take in its tail.", "The empty d shell of Sr is projected on for the shares, and not for the counts.", "The d shell of Sr is wide enough to take in part of the neighbours' states, so its weight at the Fermi level can be too high.", "These states are calculated without spin–orbit coupling, which would split Pt 5d."], "caution": "Some of these results are doubtful; see the notes after them.", "structure": {"cell": {"a": 9.489, "c": 4.247}, "sites": [["Sr", "1a", 0, 0, 0], ["Sr", "2d", "1/3", "2/3", 0.5], ["Pt", "6l", 0.1859, 0.3718, 0], ["Zn", "3f", 0.5, 0, 0], ["Zn", "6k", 0.2878, 0, 0.5]], "relaxed_in": "r²SCAN", "starting_structure": "a guess, made by putting other elements into another crystal's structure, and relaxing or resizing it with learned potentials"}, "values": {"filled_shells": {"Pt 5d": {"electrons_per_atom": 9.4, "centre_eV": -3.45, "lower_mark_eV": -5.4, "upper_mark_eV": -2.2}, "Zn 3d": {"electrons_per_atom": 10.0, "centre_eV": -7.6, "lower_mark_eV": -8.0, "upper_mark_eV": -7.0}}, "states_at_the_fermi_level_per_eV_per_atom": 0.33, "mean_states_per_eV_per_atom_in_ranges_from_the_fermi_level": {"−1.5 to 0 eV": 0.29, "−0.3 to 0 eV": 0.34, "0 to 0.3 eV": 0.39, "0 to 1.5 eV": 0.41}, "shares_at_the_fermi_level_percent": {"Pt 5d": 20, "Sr 4d": 18, "Zn 3d": 2, "the rest": 60}, "states_at_the_fermi_level_per_eV_per_atom_of_its_element": {"Sr 4d": 0.36, "Pt 5d": 0.2, "Zn 3d": 0.011}}, "ground_state": {"method": "r²SCAN", "program": "our DFT code", "energy_above_hull_meV_per_atom": 0, "magnetic_order": "none"}, "notes_on_the_results": {"notes": ["Within 1.5 eV of the Fermi level the density of states, per eV and atom and averaged over about 0.1 eV, is highest (0.56) at +0.45 eV. Within 1.5 eV of the Fermi level it is lowest (0.23) at −0.55 eV.", "The rest of the states lies in shells that aren't named, such as most elements' outer s, or in no orbital, as between the atoms. At the Fermi level it is so large that the named shells are a poor description. Most metals' empty p shells aren't projected on, so their neighbours' counts and shares take in part of that weight.", "The remaining notes are on the crystal's structure and ground state.", "Learned potentials relaxed some other structures of this formula and put them higher, and DFT didn't calculate them, so one may still be lower."]}, "run_times": {"this_property": ["Our DFT code, r²SCAN single point with density of states, 2 runs (18 atoms, 225 k-points, 1,024-point k-mesh for the density of states): 27 to 29 s each on 16 vCPUs (AMD EPYC).", "Of these, the runs added for the analysis of the shells (methods run: r²SCAN) used 7.2 vCPU-minutes.", "Of these, the runs added for the analysis of the Fermi level (methods run: r²SCAN) used 7.7 vCPU-minutes.", "A calculation may also rest on runs that weren't added for it."]}}